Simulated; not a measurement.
{"formula": "Y2InNpO8", "space_group": "Cmmm", "property": "Bader charges", "method": {"name": "r²SCAN, with Bader's analysis of the density", "program": "our DFT code", "known_error": "In our tests on over 100 crystals, our DFT code's and VASP's mean charges of an element differed by 0.01 e in the median, and by about 0.3 e at most, in perchlorates, where our DFT code's match a calculation with all the electrons."}, "notes": ["Sites are numbered by element in the order of the structure's list, and are given only where an element's atoms differ by 0.05 e or more.", "A Bader charge is not an oxidation state: in a salt it's usually smaller, and in an alloy it also counts how the atoms share the space.", "Our own script averages the atoms' charges, and gives any maximum of the density on a bond between two like atoms of a non-metal or metalloid to those atoms.", "The values leave out spin–orbit coupling.", "The remaining notes are on the crystal's structure and ground state.", "Where empty 5f levels set the gap, that in r²SCAN can be far narrower than a hybrid functional's, and we haven't tested it against measurement.", "With spin–orbit coupling a gap in r²SCAN is usually too narrow, so it needn't be nearer the real one than the gap without."], "values": {"mean_charges_e": {"Y": 2.28, "In": 1.98, "Np": 2.96, "O": -1.19}, "charges_of_unlike_sites_e": {"O1": -1.34, "O2": -1.14, "O3": -1.13}, "mean_basin_volumes_Å3": {"Y": 12.6, "In": 13.0, "Np": 13.2, "O": 15.0}}, "structure": {"cell": {"a": 6.875, "b": 7.202, "c": 6.939}, "sites": [["Y", "4k", 0, 0, 0.2411], ["In", "2b", 0.5, 0, 0], ["Np", "2c", 0.5, 0, 0.5], ["O", "4g", 0.2053, 0, 0], ["O", "4h", 0.2101, 0, 0.5], ["O", "8n", 0, 0.3162, 0.2778]], "relaxed_in": "r²SCAN", "starting_structure": "a calculated one from the Alexandria database"}, "ground_state": {"method": "r²SCAN", "program": "our DFT code", "energy_above_hull_meV_per_atom": 93, "magnetic_order": "none"}, "run_times": {"this_property": ["Our DFT code, r²SCAN single point with Bader charges (12 atoms, 216 k-points): 36 s on 4 vCPUs (Intel Xeon)."]}}